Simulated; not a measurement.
{"formula": "BaSc2Bi2O", "space_group": "P4/mmm", "property": "Bader charges", "method": {"name": "r²SCAN+rVV10, with Bader's analysis of the density", "program": "our DFT code", "known_error": "In our tests on over 100 crystals, our DFT code's and VASP's mean charges of an element differed by 0.01 e in the median, and by about 0.3 e at most, in perchlorates, where our DFT code's match a calculation with all the electrons."}, "notes": ["A Bader charge is not an oxidation state: in a salt it's usually smaller, and in an alloy it also counts how the atoms share the space.", "Our own script averages the atoms' charges, and gives any maximum of the density on a bond between two like atoms of a non-metal or metalloid to those atoms.", "Electrons between the atoms, as in an electride, count as an atom's unless the density has a maximum there.", "The values leave out spin–orbit coupling."], "structure": {"cell": {"a": 4.385, "c": 8.049}, "sites": [["Ba", "1a", 0, 0, 0], ["Sc", "2e", 0, 0.5, 0.5], ["Bi", "2h", 0.5, 0.5, 0.2387], ["O", "1b", 0, 0, 0.5]], "relaxed_in": "r²SCAN+rVV10", "starting_structure": "a calculated one, made by putting other elements into a structure from the Materials Project or the Crystallography Open Database and relaxing it with the learned potential PET-OMat"}, "values": {"mean_charges_e": {"Ba": 1.32, "Sc": 1.64, "Bi": -1.56, "O": -1.46}, "mean_basin_volumes_Å3": {"Ba": 29.0, "Sc": 11.4, "Bi": 43.7, "O": 15.7}}, "ground_state": {"method": "r²SCAN+rVV10", "program": "our DFT code", "energy_above_hull_meV_per_atom": 24, "magnetic_order": "none"}, "run_times": {"this_property": ["Our DFT code, r²SCAN+rVV10 single point with Bader charges (6 atoms, 576 k-points): 11 s on 4 vCPUs (AMD EPYC)."]}}